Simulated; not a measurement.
{"formula": "Al2O3", "crystal": "Al2O3", "space_group": "R-3c", "property": "how much a point defect lowers the lattice thermal conductivity", "of": {"defect": "Pb on Al's site", "site": "12c (0, 0, 0.1482)", "charge": 1, "unpaired_electrons": 0, "guest's_distance_from_that_site_in_r²SCAN_Å": 0.17, "masses_amu": {"Pb": 207.2, "Al": 27.0}, "1e20_per_cm3_as_percent_of_the_atoms": 0.085}, "series": ["Defects on Al's site in Al2O3, at a charge of +1, as scatterers of heat", "Pb on Al's site in Al2O3, at each charge, as a scatterer of heat", "Pb on Al's site in different crystals, at a charge of +1, as a scatterer of heat"], "method": {"programs": "VASP 6.6.1 for the forces, phono3py 4.13 for three-phonon scattering and the Boltzmann equation, FourPhonon 1.3 for four-phonon scattering, and our own scripts for the sum over the three lowest branches, isotope scattering (by Tamura's formula), relaxations, force constants and T-matrix", "steps": ["The defect's spin and starting structure were taken from a separate search of ours in VASP, among several structures. By that search's energies in r²SCAN, set against HSE06's band edges, this is its stable charge for Fermi levels from 0 to 4.11 eV above the valence-band top, in a gap of 8.11 eV.", "It was relaxed in r²SCAN in supercells of 80 and 160 sites, and from r²SCAN's structure in HSE06 and in PBEsol in 80, each at that method's own lattice constants, in a uniform background charge. Its distances and stretching constants are given for the large supercell in r²SCAN, and for the small one in the other two.", "In each of those, force constants were calculated for the guest and its first neighbours, and for any far-moved or spin-bearing atoms and their neighbours, by moves of ±0.02 Å, with symmetry used for equivalent atoms. In r²SCAN's small supercell that was done for the nearest 11 atoms, out to about the second neighbours, and every method takes the outer ones' part from there. HSE06 and PBEsol take the change from the small supercell to the large one from r²SCAN. Further out, to about 8 Å, the change in the force constants comes from the defect's strain and the pure crystal's third-order constants.", "Each phonon's rate of scattering is the T-matrix's, which holds to all orders for one defect in an endless crystal (after Mingo and others, 2010). It's averaged over the defect's orientations, multiplied by the concentration, and added to the phonon's other rates. A rate that is given for a frequency is a weighted mean over the phonons within about 12% of it, each scaled to it as the fourth power (or within about 20% and as the square, for the pure crystal's). So near a sharp resonance it can be far from the rate at that very frequency. Mass and bonds interfere, so their separate parts don't add up to the whole. A resonance here is a frequency at which one scattering channel's phase shift rises through an odd multiple of π/2, where that channel scatters as strongly as it can. It may be sharp or very broad, and is counted only if the shift goes on by at least 0.1π before it falls back. The shifts are found with the crystal's spectrum smoothed over about 0.2% of its highest frequency, so a resonance that needs a sharper feature of that spectrum, such as a flat band's edge, isn't counted. In 200 tests on coarser grids of frequencies and wavevectors, 96% gave the same result within 3%. In the others the lowest resonance moved by up to 60%, or was found on only one grid.", "The pure crystal was relaxed in each method, at 0 K and with no thermal expansion. HSE06's was relaxed in r²SCAN with the hybrid's change in the forces and stress added, as found in a supercell of 80 atoms.", "Its harmonic force constants come from moving each atom by ±0.02 Å, in r²SCAN in a supercell of 160 atoms. HSE06's and PBEsol's are those, plus the method's own difference from r²SCAN in 80 atoms. Each supercell has one k-point, away from Γ, and a cutoff of 420 eV. The dipoles' long-range part has VASP's Born charges in PBEsol, and the electronic permittivity in r²SCAN from our DFT code. It's multiplied by 1.01 in HSE06 and 0.92 in PBEsol, as fitted to their distant force constants.", "Its third- and fourth-order constants were fitted to the forces in small, randomly shaken supercells, in r²SCAN and in PBEsol. HSE06 has no fit of its own. It takes r²SCAN's, with the third order multiplied by 0.99, the ratio of the two methods' cubic forces in one shaken supercell.", "The conductivity is the lattice's alone, with three-phonon, four-phonon and natural isotope scattering, and is a mean over directions unless one is named. Relaxation times were summed over a mesh of 2,535 wavevectors, except in the three lowest branches, which our own script summed over 6,000 distinct ones that crowd towards Γ. There the three- and four-phonon rates are interpolated, with the three-phonon ones near Γ calculated on meshes two and four times as fine. For longer waves than were calculated, both are taken to fall as the square of the frequency. What the full solution of the Boltzmann equation adds to the relaxation times' result was taken from a mesh of 441 wavevectors, and the tunnelling between branches was added."], "known_error": "This method missed our pass mark against measurements at 300 K. For 11 impurities that give few free carriers, r²SCAN's added thermal resistivity is typically off by a factor of 1.6, either way, where the mark was 1.5. The worst three are off by 2.5 to 3, and the conductivity itself typically by 22%. Of 21 pairs of their samples that differ clearly, 15 are in the right order. A twelfth impurity gave no result. No oxide is in that check. It's much worse for dopants that give free carriers. For five in Si, 3C-SiC and GaN, the measured added resistivity is typically four times r²SCAN's, and can be far more, probably because the carriers' own scattering is left out. So these values aren't those of a crystal with that many free carriers. The change in the force constants is cut off beyond the nearest atoms, in every method alike. Against r²SCAN's own forces for a frozen sound wave, on ten dopants, that put the bonds' part of the scattering off by about 10% in the middle of the acoustic band, and by a typical factor of 1.5 (2.7 at worst) at the lowest frequencies tested, either way. Against published calculations of 12 defects, r²SCAN's added resistivity is within 40% for nine. For three shallow dopants it's about two to four times smaller than theirs, which we haven't explained."}, "results": {"r²SCAN": {"mean_conductivity_at_300_K_without_free_carriers_W_per_m_K": {"pure": 38.8, "1e17 per cm³": 38.8, "1e18 per cm³": 38.4, "1e19 per cm³": 35.5, "1e20 per cm³": 25.7, "1e21 per cm³": 11.1}, "defects_per_cm3_that_lower_it_by": {"a tenth": 1.2e+19, "half": 2.5e+20}, "with_1e20_defects_per_cm3": {"fall_at_300_K_percent": 34, "added_thermal_resistivity_at_300_K_m_K_per_kW": 13, "conductivity_at_300_K_with_part_of_the_scattering_W_per_m_K": {"the change of mass alone": 27.3, "the change of the bonds alone": 33.7}, "other_conductivities_W_per_m_K": {"across c, at 300 K": {"pure": 38.9, "with_defects": 25.9}, "along c, at 300 K": {"pure": 38.7, "with_defects": 25.2}, "at 200 K": {"pure": 76.0, "with_defects": 38.9}, "at 400 K": {"pure": 26.5, "with_defects": 19.6}, "at 600 K": {"pure": 16.7, "with_defects": 13.7}, "with boundaries that limit free paths to 20 nm, at 300 K": {"pure": 13.3, "with_defects": 10.9}, "with boundaries that limit free paths to 100 nm, at 300 K": {"pure": 22.5, "with_defects": 16.0}, "with boundaries that limit free paths to 1000 nm, at 300 K": {"pure": 32.2, "with_defects": 20.7}}, "below_which_half_of_the_heat_is_carried_by_relaxation_times_at_300_K": {"frequency_THz": {"pure": 5.1}, "free_path_nm": {"pure": 53}}, "mean_scattering_rates_of_phonons_at_300_K_per_ns": {"2 THz": {"by_the_defects": 7.3, "by_their_mass_alone": 6.1, "by_their_bonds_alone": 0.3, "in_the_pure_crystal": 33}, "3 THz": {"by_the_defects": 290, "by_their_mass_alone": 130, "by_their_bonds_alone": 1.7, "in_the_pure_crystal": 75}, "4 THz": {"by_the_defects": 380, "by_their_mass_alone": 530, "by_their_bonds_alone": 6.0, "in_the_pure_crystal": 130}, "6 THz": {"by_the_defects": 91, "by_their_mass_alone": 78, "by_their_bonds_alone": 57, "in_the_pure_crystal": 260}, "8 THz": {"by_the_defects": 110, "by_their_mass_alone": 69, "by_their_bonds_alone": 110, "in_the_pure_crystal": 360}, "12 THz": {"by_the_defects": 160, "by_their_mass_alone": 43, "by_their_bonds_alone": 140, "in_the_pure_crystal": 350}}}, "lowest_resonance": {"frequency_THz": 3.2}, "the_guest's_neighbours": [{"to": "3 O", "distance_Å": 2.03, "stretching_constant_eV_per_Å2": 16.5}, {"to": "3 O", "distance_Å": 2.19, "stretching_constant_eV_per_Å2": 6.8}], "Al's_neighbours_in_the_pure_crystal": [{"to": "3 O", "distance_Å": 1.85, "stretching_constant_eV_per_Å2": 6.7}, {"to": "3 O", "distance_Å": 1.97, "stretching_constant_eV_per_Å2": 1.5}], "principal_stiffnesses_against_moving_that_atom_alone_eV_per_Å2": {"Pb": [25.3, 37.2, 37.2], "Al in the pure crystal": [20.3, 23.0, 23.0]}}, "HSE06": {"mean_conductivity_at_300_K_without_free_carriers_W_per_m_K": {"pure": 36.7, "1e17 per cm³": 36.6, "1e18 per cm³": 36.2, "1e19 per cm³": 33.7, "1e20 per cm³": 24.6, "1e21 per cm³": 10.8}, "defects_per_cm3_that_lower_it_by": {"a tenth": 1.3e+19, "half": 2.7e+20}, "with_1e20_defects_per_cm3": {"fall_at_300_K_percent": 33, "added_thermal_resistivity_at_300_K_m_K_per_kW": 13, "conductivity_at_300_K_with_part_of_the_scattering_W_per_m_K": {"the change of mass alone": 26.1, "the change of the bonds alone": 32.3}, "other_conductivities_W_per_m_K": {"across c, at 300 K": {"pure": 36.7, "with_defects": 24.8}, "along c, at 300 K": {"pure": 36.6, "with_defects": 24.1}, "at 200 K": {"pure": 71.3, "with_defects": 37.3}, "at 400 K": {"pure": 25.2, "with_defects": 18.8}, "at 600 K": {"pure": 15.9, "with_defects": 13.1}, "with boundaries that limit free paths to 20 nm, at 300 K": {"pure": 12.9, "with_defects": 10.6}, "with boundaries that limit free paths to 100 nm, at 300 K": {"pure": 21.5, "with_defects": 15.4}, "with boundaries that limit free paths to 1000 nm, at 300 K": {"pure": 30.5, "with_defects": 19.9}}, "below_which_half_of_the_heat_is_carried_by_relaxation_times_at_300_K": {"frequency_THz": {"pure": 5.1}, "free_path_nm": {"pure": 51}}, "mean_scattering_rates_of_phonons_at_300_K_per_ns": {"2 THz": {"by_the_defects": 7.5, "by_their_mass_alone": 6.4, "by_their_bonds_alone": 0.3, "in_the_pure_crystal": 35}, "3 THz": {"by_the_defects": 270, "by_their_mass_alone": 140, "by_their_bonds_alone": 1.7, "in_the_pure_crystal": 80}, "4 THz": {"by_the_defects": 370, "by_their_mass_alone": 490, "by_their_bonds_alone": 6.0, "in_the_pure_crystal": 140}, "6 THz": {"by_the_defects": 91, "by_their_mass_alone": 75, "by_their_bonds_alone": 55, "in_the_pure_crystal": 280}, "8 THz": {"by_the_defects": 110, "by_their_mass_alone": 67, "by_their_bonds_alone": 110, "in_the_pure_crystal": 380}, "12 THz": {"by_the_defects": 150, "by_their_mass_alone": 42, "by_their_bonds_alone": 140, "in_the_pure_crystal": 380}}}, "lowest_resonance": {"frequency_THz": 3.2}, "the_guest's_neighbours": [{"to": "3 O", "distance_Å": 2.01, "stretching_constant_eV_per_Å2": 17.0}, {"to": "3 O", "distance_Å": 2.18, "stretching_constant_eV_per_Å2": 6.9}], "Al's_neighbours_in_the_pure_crystal": [{"to": "3 O", "distance_Å": 1.85, "stretching_constant_eV_per_Å2": 6.4}, {"to": "3 O", "distance_Å": 1.97, "stretching_constant_eV_per_Å2": 1.4}], "principal_stiffnesses_against_moving_that_atom_alone_eV_per_Å2": {"Pb": [26.2, 37.8, 37.8], "Al in the pure crystal": [19.9, 22.7, 22.7]}}, "PBEsol": {"mean_conductivity_at_300_K_without_free_carriers_W_per_m_K": {"pure": 35.9, "1e17 per cm³": 35.9, "1e18 per cm³": 35.5, "1e19 per cm³": 32.9, "1e20 per cm³": 24.1, "1e21 per cm³": 10.5}, "defects_per_cm3_that_lower_it_by": {"a tenth": 1.3e+19, "half": 2.7e+20}, "with_1e20_defects_per_cm3": {"fall_at_300_K_percent": 33, "added_thermal_resistivity_at_300_K_m_K_per_kW": 14, "conductivity_at_300_K_with_part_of_the_scattering_W_per_m_K": {"the change of mass alone": 25.5, "the change of the bonds alone": 31.5}, "other_conductivities_W_per_m_K": {"across c, at 300 K": {"pure": 36.1, "with_defects": 24.4}, "along c, at 300 K": {"pure": 35.5, "with_defects": 23.4}, "at 200 K": {"pure": 69.5, "with_defects": 36.5}, "at 400 K": {"pure": 24.7, "with_defects": 18.4}, "at 600 K": {"pure": 15.6, "with_defects": 12.8}, "with boundaries that limit free paths to 20 nm, at 300 K": {"pure": 12.7, "with_defects": 10.5}, "with boundaries that limit free paths to 100 nm, at 300 K": {"pure": 21.2, "with_defects": 15.2}, "with boundaries that limit free paths to 1000 nm, at 300 K": {"pure": 29.9, "with_defects": 19.6}}, "below_which_half_of_the_heat_is_carried_by_relaxation_times_at_300_K": {"frequency_THz": {"pure": 5.0}, "free_path_nm": {"pure": 49}}, "mean_scattering_rates_of_phonons_at_300_K_per_ns": {"2 THz": {"by_the_defects": 9.0, "by_their_mass_alone": 7.3, "by_their_bonds_alone": 0.3, "in_the_pure_crystal": 36}, "3 THz": {"by_the_defects": 390, "by_their_mass_alone": 180, "by_their_bonds_alone": 1.7, "in_the_pure_crystal": 81}, "4 THz": {"by_the_defects": 290, "by_their_mass_alone": 410, "by_their_bonds_alone": 6.4, "in_the_pure_crystal": 140}, "6 THz": {"by_the_defects": 86, "by_their_mass_alone": 70, "by_their_bonds_alone": 70, "in_the_pure_crystal": 280}, "8 THz": {"by_the_defects": 110, "by_their_mass_alone": 65, "by_their_bonds_alone": 100, "in_the_pure_crystal": 360}, "12 THz": {"by_the_defects": 140, "by_their_mass_alone": 39, "by_their_bonds_alone": 130, "in_the_pure_crystal": 380}}}, "lowest_resonance": {"frequency_THz": 3.1}, "the_guest's_neighbours": [{"to": "3 O", "distance_Å": 2.03, "stretching_constant_eV_per_Å2": 15.6}, {"to": "3 O", "distance_Å": 2.2, "stretching_constant_eV_per_Å2": 6.2}], "Al's_neighbours_in_the_pure_crystal": [{"to": "3 O", "distance_Å": 1.86, "stretching_constant_eV_per_Å2": 6.4}, {"to": "3 O", "distance_Å": 1.97, "stretching_constant_eV_per_Å2": 1.6}], "principal_stiffnesses_against_moving_that_atom_alone_eV_per_Å2": {"Pb": [23.6, 34.7, 34.7], "Al in the pure crystal": [19.0, 21.7, 21.7]}}}, "agreement": "At 300 K, 1e20 of these defects per cm³ lower the mean conductivity by 34% in r²SCAN, 33% in HSE06 and 33% in PBEsol. So the methods agree closely on the added resistivity, whose largest value is 1.04 times the smallest. Beside that of the Al that it replaces, the guest's mean stiffness is 51% higher in r²SCAN, 56% higher in HSE06 and 49% higher in PBEsol. In every method the change of mass alone scatters more than that of the bonds. The lowest resonance is at 3.2 THz in r²SCAN, 3.2 THz in HSE06 and 3.1 THz in PBEsol.", "structure": {"host": {"cell_in_Å": {"r²SCAN": {"a": 4.754, "c": 12.98}, "HSE06": {"a": 4.751, "c": 12.973}, "PBEsol": {"a": 4.773, "c": 13.008}}, "sites_in_r²SCAN": [["Al", "12c", 0.0, 0.0, 0.1482], ["O", "18e", 0.3063, 0.0, 0.25]], "starting_structure": "a measured one from the Crystallography Open Database"}, "the_guest's_place_in_r²SCAN_as_fractions_of_the_cell": [0.0, 0.0, 0.135], "nearby_atoms_in_r²SCAN_in_Å_from_the_guest_with_x_along_a_and_y_in_the_plane_of_a_and_b": [["Pb", 0.0, 0.0, 0.0], ["O", 1.04, 1.59, -0.71], ["O", -1.9, 0.1, -0.71], ["O", 0.86, -1.69, -0.71], ["O", 1.53, 0.06, 1.57], ["O", -0.81, 1.3, 1.57], ["O", -0.71, -1.35, 1.57], ["Al", 0.0, 0.0, 2.88], ["Al", -2.47, 1.41, 0.67], ["Al", 0.01, -2.85, 0.67], ["Al", 2.46, 1.43, 0.67]]}, "notes": {"on all the methods": ["These values are for this defect alone, spread at random, with no clusters or precipitates. The higher concentrations may be far more than the crystal can dissolve.", "A charged defect comes with free carriers or with other defects that balance its charge, and their own scattering is left out, as is any heat that carriers conduct. For a shallow dopant, the free carriers can scatter more than the dopant does.", "The charge's pull on the ions is included only within the supercell. In 16 tests in r²SCAN, carrying it on to 11 Å by Coulomb's law typically raised the added resistivity by about 10% (from −4 to +21%), so it's probably a little low here, unless other charges screen that pull. The rates at the lowest frequencies typically rose by half, and at most nearly threefold, while some others fell. In 56 more tests it moved the lowest resonance by over 10% in about a tenth, and at most by a factor of two.", "Spin–orbit coupling is left out.", "In r²SCAN, the added resistivity at 1e20 per cm³ changes by 0.32% without the finest mesh of wavevectors, by relaxation times, and by 0.66% if the second neighbours' own force constants come from the strain alone.", "One of the pure crystal's shear moduli can be found from its long waves in two ways, which elasticity requires to agree. As speeds of sound, they differ by 7% in r²SCAN, probably from errors in the supercell's most distant force constants. ", "The pure crystal's own force constants and scattering rates were calculated once beforehand, in 304 core-hours, which the runs below leave out.", "VASP prints its BRMIX warning once in a charged cell's first, rough run, since that starts from neutral atoms' density. That one is harmless."]}, "run_times": ["r²SCAN relaxation in VASP, 2 runs (80 to 160 atoms): 441 to 533 s each on 16 vCPUs (AMD EPYC).", "r²SCAN force constants in VASP, 3 runs (80 to 160 atoms): 1,303 to 1,508 s each on 16 vCPUs (AMD EPYC, Intel Xeon).", "the change in the force constants, and the supercell's stability, 4 runs: 1 to 3 s each on 4 vCPUs (AMD EPYC, Intel Xeon).", "the T-matrix, and the Boltzmann equation in phono3py, 3 runs: 144 to 237 s each on 16 vCPUs (AMD EPYC).", "the scattering's phase shifts, for any resonances, 3 runs: 71 to 102 s each on 16 vCPUs (AMD EPYC).", "HSE06 relaxation in VASP (80 atoms): 897 s on 16 vCPUs (AMD EPYC).", "HSE06 force constants in VASP (80 atoms): 2,974 s on 16 vCPUs (AMD EPYC).", "PBEsol relaxation in VASP (80 atoms): 117 s on 16 vCPUs (AMD EPYC).", "PBEsol force constants in VASP (80 atoms): 476 s on 16 vCPUs (AMD EPYC)."]}